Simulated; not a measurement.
{"formula": "NaInTe2", "space_group": "I4/mcm", "property": "relaxed structure and ground state", "method": {"name": "revPBE+D3", "program": "dft", "in_general": "The crystal is relaxed with density functional theory in a plane-wave PAW code, using revPBE+D3, with spin. That is revPBE, a GGA functional, with the D3(BJ) correction for dispersion forces. DFT starts from a learned potential's guess (PET-MAD or PET-OMat) where that lies near the starting structure, and from the starting structure too where the guess goes far. A few collinear magnetic orders are tried wherever a moment survives, and the relaxation keeps the starting symmetry unless such an order lowers it. All this is at 0 K, for perfectly ordered crystals, without zero-point energy, spin–orbit coupling or a Hubbard U.", "caveats": ["Spin–orbit coupling, which is left out, may narrow or close this gap. In our tests on 257 tellurides, pooled over methods from PBE and r²SCAN to hybrids and G₀W₀, it took 0.2 eV off the gap in the median, and up to 0.6."]}, "structure": {"cell": {"a": 8.09, "c": 7.111}, "sites": [["Na", "4a", 0, 0, 0.25], ["In", "4b", 0, 0.5, 0.25], ["Te", "8h", 0.1926, 0.6926, 0]], "relaxed_in": "revPBE+D3", "starting_structure": "a measured one from the Crystallography Open Database", "before_relaxation": {"space_group": "I4/mcm", "cell": {"a": 8.33, "c": 7.27}, "sites": [["Na", "4a", 0, 0, 0.25], ["In", "4b", 0, 0.5, 0.25], ["Te", "8h", 0.18, 0.68, 0]]}}, "values": {"volume_Å3_per_atom": 29.09, "density_g_per_cm3": 5.61, "formation_energy_eV_per_atom": -0.58, "band_gap_eV": 0.54, "least_direct_gap_eV": 0.74, "magnetic_order": "none"}, "measured": ["Measured at an unlisted temperature: a = 8.330 Å and c = 7.270 Å (Zeitschrift für Naturforschung B 27, 1308, 1972; COD 7222839). The relaxed volume is 7.7% smaller. In the measured cell, the relaxed fractional coordinates put every atom within 0.15 Å of its measured place."], "notes_on_the_results": {"notes": ["Relaxed NaInTe₂: space group I4/mcm, 8 atoms in the primitive cell, 29.09 Å³ per atom, 5.61 g/cm³", "Neighbours: Na has 8 Te at 3.43 Å. In has 4 Te at 2.83 Å [InTe₄ tetrahedron, angles 102 to 113°]. Te has 2 In at 2.83 Å (78° apart) and 4 Na at 3.43 Å. The shortest Na–Na distance is 3.56 Å and In–In 3.56 Å.", "Formation energy: −0.580 eV per atom, from bcc Na (space group Im-3m), fcc In (space group Fm-3m, not its usual form) and trigonal Te (space group P3_121).", "Magnetism: no moments survive from a start with parallel spins.", "Band gap (revPBE+D3): 0.54 eV, indirect, from a point near k = (0.17, 0.17, 0) to the zone-boundary point k = (1, 0, 0). The least direct gap is 0.74 eV, at the zone-boundary point k = (1, 0, 0). Spin–orbit coupling, which is left out, may narrow or close this gap. In our tests on 257 tellurides, pooled over methods from PBE and r²SCAN to hybrids and G₀W₀, it took 0.2 eV off the gap in the median, and up to 0.6. Here k is in the reciprocal axes of the conventional cell."]}, "run_times": {"this_calculation": ["revPBE+D3 single point, 2 runs (8 atoms): 5 s (192 k-points) and 8 s (32 k-points, spin-polarised) on 4 vCPUs (AMD EPYC).", "revPBE+D3 relaxation (8 atoms, 72 k-points, 6 steps): 7 s on 4 vCPUs (AMD EPYC).", "revPBE+D3 single point with band energies, 2 runs (8 atoms, 5×5×5 k-mesh): 6 s (bands at 16 k-points) and 7 s (bands at 60 k-points) on 4 vCPUs (AMD EPYC).", "s-dftd3, D3 dispersion energies at several volumes (8 atoms): 1 s on 4 vCPUs (Intel Xeon).", "Together these used 2.3 vCPU-minutes."]}}